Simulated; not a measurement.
{"material": "AgMg(110) on W₂C(101) (ζ-Fe₂N structure)", "family": "metal films on conducting carbides and nitrides", "design": {"metal": "AgMg(110)", "substrate": "W2C(101)"}, "interface": "AgMg(110) on W₂C(101) (ζ-Fe₂N structure)", "metal_structure": "caesium chloride", "model": "A clean film on a clean face, at 0 K. It is strained to a common cell with at least six of its atoms to a layer, and never to a smaller one or a multiple of that, even where the two lattices match, so it usually meets the face at many different sites. The work of adhesion is the work to part them, or twice the metal's surface energy if that is less. The contact angle follows from it by the Young–Dupré equation.", "method": "r²SCAN+rVV10 with PAW at 450 eV, in the DFT code. The learned potential PET-MAD searched for the face's reconstruction and the film's placing, and DFT relaxed the lowest that it found, with the ceramic's lower half held and the film's outer layers rigid. There is no dipole correction. Each material's crystal and surface energy, and an insulator's band edges, were calculated once beforehand, and aren't among this design's timed runs.", "check_against_measurements": {"summary": "The work of adhesion was compared with published wetting, mostly read at second hand (Samsonov 1980, Xiao 1996, Nicholas 1998, Frage 2002, and others). Nearly all is of liquid drops, whose works were divided by 0.78, the median ratio of the liquids' measured tensions to the calculated surface energies. Only six pairs on these crystals were scored, too few for a verdict. Changes between Ag, Cu, Co and Ni on TiN were 0.89 J/m² off, against 1.68 for predicting none. The one change of substrate was 2.7 J/m² off, against a single doubtful angle for Co on ZrN, so the least change is supported only for a change of metal. On TiN and TiC, Ag, Cu, Co and Sn came out 0.5 to 1.2 J/m² too high. Pairs that reacted in the laboratory or were disputed were left out, though some are allowed here, such as Co on TiC. The angle was not scored, and the height is unchecked. Those six are all on the rock salt structure. Two that were found later, Cu on Mo₂C and Ag on Ti₂SnC, were missed by 0.1 and 0.2 J/m². The second was calculated to wet fully, so its value is just twice silver's surface energy. The other structures are unchecked, as are films of Sb, Bi and compounds.", "properties": {"work of adhesion": {"bar": "missed, with an error in a change of 1.30 J/m² where at most 0.45 was allowed, on 4 independent changes where 8 were needed", "least_change_taken_as_resolved": "1.5 J/m²"}}}, "warnings": ["The film is perfectly ordered, and none of its elements is let gather at a face. Its contact angle is only formal."], "work_of_adhesion_J_per_m2": 2.18, "work_to_part_J_per_m2": 2.63, "work_to_part_before_sides_relax_J_per_m2": 3.02, "work_to_part_by_PET_MAD_J_per_m2": 2.29, "given_back_as_sides_relax_J_per_m2": {"film": 0.2, "ceramic": 0.19}, "contact_angle_degrees": 0, "metal_surface_energy_J_per_m2": 1.09, "ceramic_surface_energy_mean_of_both_faces_J_per_m2": 3.32, "first_layer_above_highest_ceramic_atom_angstrom": 2.07, "first_layer_to_nearest_ceramic_atom": {"Ag–W": {"least_angstrom": 2.67, "mean_angstrom": 2.85, "film_atoms": 8, "film_atoms_near_the_least": 7, "near_means_within_angstrom": 0.35}, "Ag–C": {"least_angstrom": 2.72, "mean_angstrom": 3.18, "film_atoms": 8, "film_atoms_near_the_least": 3, "near_means_within_angstrom": 0.35}, "Mg–W": {"least_angstrom": 2.83, "mean_angstrom": 2.91, "film_atoms": 8, "film_atoms_near_the_least": 8, "near_means_within_angstrom": 0.35}, "Mg–C": {"least_angstrom": 2.17, "mean_angstrom": 2.6, "film_atoms": 8, "film_atoms_near_the_least": 4, "near_means_within_angstrom": 0.35}}, "in_the_top_angstrom_of_a_cell_of_the_bare_face": "2 C and 4 W", "area_angstrom2": 127.6, "film_principal_strains": [0.0665, -0.0217], "angle_as_laid_between_film_shortest_in_plane_bond_and_face_shortest_repeat_degrees": 37.6, "k_mesh": [4, 2, 1], "crystals": ["W₂C is indexed in Pbcn, with a = 4.710 Å, b = 6.064 Å, c = 5.195 Å, as DFT relaxed it. It started from the Materials Project's entry mp-2034, which PET-MAD relaxed first.", "AgMg is indexed in Pm-3m, with a = 3.288 Å, as DFT relaxed it. It started from the Crystallography Open Database's entry 1509456, which PET-MAD relaxed first."], "structure_relaxed_by_PET_MAD": {"cell_angstrom": [[-7.013, 0.0, 0.0], [0.0, -18.193, 0.0], [0.0, 0.0, 29.226]], "elements": ["W", "W", "W", "W", "W", "W", "C", "C", "C", "C", "C", "C", "W", "W", "W", "W", "W", "W", "W", "W", "W", "W", "W", "W", "C", "C", "C", "C", "C", "C", "W", "W", "W", "W", "W", "W", "W", "W", "W", "W", "W", "W", "C", "C", "C", "C", "C", "C", "W", "W", "W", "W", "W", "W", "W", "W", "W", "W", "W", "W", "C", "C", "C", "C", "C", "C", "W", "W", "W", "W", "W", "W", "W", "W", "W", "W", "W", "W", "C", "C", "C", "C", "C", "C", "W", "W", "W", "W", "W", "W", "W", "W", "W", "W", "W", "W", "C", "C", "C", "C", "C", "C", "W", "W", "W", "W", "W", "W", "Mg", "Mg", "Mg", "Mg", "Mg", "Mg", "Mg", "Mg", "Ag", "Ag", "Ag", "Ag", "Ag", "Ag", "Ag", "Ag", "Mg", "Mg", "Mg", "Mg", "Mg", "Mg", "Mg", "Mg", "Ag", "Ag", "Ag", "Ag", "Ag", "Ag", "Ag", "Ag", "Mg", "Mg", "Mg", "Mg", "Mg", "Mg", "Mg", "Mg", "Ag", "Ag", "Ag", "Ag", "Ag", "Ag", "Ag", "Ag", "Mg", "Mg", "Mg", "Mg", "Mg", "Mg", "Mg", "Mg", "Ag", "Ag", "Ag", "Ag", "Ag", "Ag", "Ag", "Ag"], "positions_angstrom": [[-6.372, -9.861, 5.741], [-6.372, -3.797, 5.741], [-6.372, -15.926, 5.741], [-6.339, -6.83, 5.764], [-6.339, -0.765, 5.764], [-6.339, -12.894, 5.764], [-1.356, -6.831, 5.712], [-1.356, -0.767, 5.712], [-1.356, -12.895, 5.712], [-4.879, -8.351, 5.5], [-4.879, -2.286, 5.5], [-4.879, -14.415, 5.5], [-3.344, -6.97, 6.175], [-3.344, -0.906, 6.175], [-3.344, -13.035, 6.175], [-3.362, -9.738, 6.168], [-3.362, -3.673, 6.168], [-3.362, -15.802, 6.168], [-1.201, -8.362, 7.194], [-1.201, -2.298, 7.194], [-1.201, -14.427, 7.194], [-1.197, -11.386, 7.227], [-1.197, -5.322, 7.227], [-1.197, -17.451, 7.227], [-3.292, -11.38, 7.456], [-3.292, -5.315, 7.456], [-3.292, -17.444, 7.456], [-1.377, -9.886, 5.686], [-1.377, -3.821, 5.686], [-1.377, -15.95, 5.686], [-5.376, -11.367, 7.699], [-5.376, -5.303, 7.699], [-5.376, -17.431, 7.699], [-5.358, -8.379, 7.8], [-5.358, -2.315, 7.8], [-5.358, -14.444, 7.8], [-3.115, -9.867, 8.934], [-3.115, -3.803, 8.934], [-3.115, -15.932, 8.934], [-3.112, -6.82, 8.939], [-3.112, -0.756, 8.939], [-3.112, -12.885, 8.939], [-1.658, -8.361, 9.224], [-1.658, -2.296, 9.224], [-1.658, -14.425, 9.224], [-5.175, -6.798, 9.216], [-5.175, -0.734, 9.216], [-5.175, -12.863, 9.216], [-0.227, -6.809, 9.477], [-0.227, -0.745, 9.477], [-0.227, -12.874, 9.477], [-0.185, -9.842, 9.523], [-0.185, -3.777, 9.523], [-0.185, -15.906, 9.523], [-5.047, -8.368, 10.651], [-5.056, -2.313, 10.65], [-5.056, -14.436, 10.664], [-4.991, -11.408, 10.733], [-4.995, -5.335, 10.734], [-4.989, -17.463, 10.725], [-0.084, -11.399, 10.949], [-0.091, -5.328, 10.948], [-0.082, -17.445, 10.94], [-3.589, -9.843, 11.024], [-3.601, -3.781, 11.041], [-3.596, -15.897, 11.032], [-2.178, -11.393, 11.258], [-2.184, -5.314, 11.274], [-2.179, -17.44, 11.242], [-2.121, -8.34, 11.286], [-2.13, -2.296, 11.275], [-2.109, -14.423, 11.297], [-7.012, -9.841, 12.36], [-6.984, -3.797, 12.394], [-7.007, -15.915, 12.394], [-6.938, -6.778, 12.475], [-6.946, -0.743, 12.413], [-6.942, -12.865, 12.475], [-2.004, -6.797, 12.782], [-2.011, -0.755, 12.738], [-2.003, -12.904, 12.787], [-5.518, -8.346, 12.674], [-5.513, -2.302, 12.703], [-5.527, -14.425, 12.721], [-4.097, -6.796, 12.996], [-4.103, -0.726, 12.907], [-4.095, -12.876, 12.944], [-4.007, -9.803, 13.091], [-4.028, -3.758, 13.148], [-4.016, -15.867, 13.112], [-1.794, -8.456, 14.076], [-1.818, -2.398, 14.051], [-1.808, -14.52, 14.157], [-1.925, -11.315, 14.148], [-1.917, -5.264, 14.23], [-1.931, -17.398, 14.13], [-0.472, -9.954, 14.678], [-0.399, -3.844, 14.578], [-0.411, -16.036, 14.586], [-3.925, -11.385, 14.492], [-3.926, -5.331, 14.605], [-3.927, -17.521, 14.501], [-5.937, -11.348, 14.506], [-5.951, -5.346, 14.607], [-5.937, -17.551, 14.532], [-6.103, -8.434, 14.6], [-6.15, -2.173, 14.628], [-6.098, -14.465, 14.692], [-10.926, -21.356, 16.178], [-10.935, -16.614, 16.481], [-10.903, -12.255, 16.464], [-10.838, -25.546, 16.007], [-7.501, -21.643, 16.803], [-7.465, -16.475, 16.81], [-7.531, -12.444, 16.636], [-7.598, -25.307, 16.613], [-9.493, -23.484, 17.225], [-8.785, -19.089, 16.581], [-9.414, -14.425, 17.087], [-9.185, -9.719, 16.848], [-12.49, -23.568, 17.346], [-12.766, -18.994, 17.024], [-12.471, -14.392, 17.314], [-12.638, -9.818, 17.024], [-10.913, -23.499, 19.412], [-10.841, -18.951, 19.018], [-10.863, -14.378, 19.353], [-10.888, -9.875, 19.128], [-7.466, -23.518, 19.235], [-7.475, -18.955, 19.152], [-7.458, -14.403, 19.193], [-7.454, -9.841, 19.12], [-9.236, -21.213, 19.006], [-9.219, -16.682, 19.031], [-9.173, -12.083, 18.966], [-9.238, -25.8, 18.98], [-12.621, -21.189, 19.04], [-12.616, -16.729, 19.078], [-12.682, -12.083, 19.065], [-12.651, -25.835, 19.057], [-10.925, -21.225, 21.401], [-10.925, -16.677, 21.401], [-10.925, -12.129, 21.401], [-10.925, -25.774, 21.401], [-7.418, -21.225, 21.401], [-7.418, -16.677, 21.401], [-7.418, -12.129, 21.401], [-7.418, -25.774, 21.401], [-9.171, -23.5, 21.401], [-9.171, -18.951, 21.401], [-9.171, -14.403, 21.401], [-9.171, -9.855, 21.401], [-12.678, -23.5, 21.401], [-12.678, -18.951, 21.401], [-12.678, -14.403, 21.401], [-12.678, -9.855, 21.401], [-10.925, -23.5, 23.726], [-10.925, -18.951, 23.726], [-10.925, -14.403, 23.726], [-10.925, -9.855, 23.726], [-7.418, -23.5, 23.726], [-7.418, -18.951, 23.726], [-7.418, -14.403, 23.726], [-7.418, -9.855, 23.726], [-9.171, -21.225, 23.726], [-9.171, -16.677, 23.726], [-9.171, -12.129, 23.726], [-9.171, -25.774, 23.726], [-12.678, -21.225, 23.726], [-12.678, -16.677, 23.726], [-12.678, -12.129, 23.726], [-12.678, -25.774, 23.726]]}, "structure_relaxed_by_DFT": {"cell_angstrom": [[-7.013, 0.0, 0.0], [0.0, -18.193, 0.0], [0.0, 0.0, 29.226]], "elements": ["W", "W", "W", "W", "W", "W", "C", "C", "C", "C", "C", "C", "W", "W", "W", "W", "W", "W", "W", "W", "W", "W", "W", "W", "C", "C", "C", "C", "C", "C", "W", "W", "W", "W", "W", "W", "W", "W", "W", "W", "W", "W", "C", "C", "C", "C", "C", "C", "W", "W", "W", "W", "W", "W", "W", "W", "W", "W", "W", "W", "C", "C", "C", "C", "C", "C", "W", "W", "W", "W", "W", "W", "W", "W", "W", "W", "W", "W", "C", "C", "C", "C", "C", "C", "W", "W", "W", "W", "W", "W", "W", "W", "W", "W", "W", "W", "C", "C", "C", "C", "C", "C", "W", "W", "W", "W", "W", "W", "Mg", "Mg", "Mg", "Mg", "Mg", "Mg", "Mg", "Mg", "Ag", "Ag", "Ag", "Ag", "Ag", "Ag", "Ag", "Ag", "Mg", "Mg", "Mg", "Mg", "Mg", "Mg", "Mg", "Mg", "Ag", "Ag", "Ag", "Ag", "Ag", "Ag", "Ag", "Ag", "Mg", "Mg", "Mg", "Mg", "Mg", "Mg", "Mg", "Mg", "Ag", "Ag", "Ag", "Ag", "Ag", "Ag", "Ag", "Ag", "Mg", "Mg", "Mg", "Mg", "Mg", "Mg", "Mg", "Mg", "Ag", "Ag", "Ag", "Ag", "Ag", "Ag", "Ag", "Ag"], "positions_angstrom": [[-6.372, -9.861, 5.741], [-6.372, -3.797, 5.741], [-6.372, -15.926, 5.741], [-6.339, -6.83, 5.764], [-6.339, -0.765, 5.764], [-6.339, -12.894, 5.764], [-1.356, -6.831, 5.712], [-1.356, -0.767, 5.712], [-1.356, -12.895, 5.712], [-4.879, -8.351, 5.5], [-4.879, -2.286, 5.5], [-4.879, -14.415, 5.5], [-3.344, -6.97, 6.175], [-3.344, -0.906, 6.175], [-3.344, -13.035, 6.175], [-3.362, -9.738, 6.168], [-3.362, -3.673, 6.168], [-3.362, -15.802, 6.168], [-1.201, -8.362, 7.194], [-1.201, -2.298, 7.194], [-1.201, -14.427, 7.194], [-1.197, -11.386, 7.227], [-1.197, -5.322, 7.227], [-1.197, -17.451, 7.227], [-3.292, -11.38, 7.456], [-3.292, -5.315, 7.456], [-3.292, -17.444, 7.456], [-1.377, -9.886, 5.686], [-1.377, -3.821, 5.686], [-1.377, -15.95, 5.686], [-5.376, -11.367, 7.699], [-5.376, -5.303, 7.699], [-5.376, -17.431, 7.699], [-5.358, -8.379, 7.8], [-5.358, -2.315, 7.8], [-5.358, -14.444, 7.8], [-3.115, -9.867, 8.934], [-3.115, -3.803, 8.934], [-3.115, -15.932, 8.934], [-3.112, -6.82, 8.939], [-3.112, -0.756, 8.939], [-3.112, -12.885, 8.939], [-1.658, -8.361, 9.224], [-1.658, -2.296, 9.224], [-1.658, -14.425, 9.224], [-5.175, -6.798, 9.216], [-5.175, -0.734, 9.216], [-5.175, -12.863, 9.216], [-0.227, -6.809, 9.477], [-0.227, -0.745, 9.477], [-0.227, -12.874, 9.477], [-0.185, -9.842, 9.523], [-0.185, -3.777, 9.523], [-0.185, -15.906, 9.523], [-5.032, -8.369, 10.645], [-5.04, -2.314, 10.651], [-5.044, -14.441, 10.655], [-4.989, -11.404, 10.728], [-4.987, -5.335, 10.732], [-4.991, -17.461, 10.72], [-0.075, -11.392, 10.947], [-0.075, -5.323, 10.946], [-0.075, -17.436, 10.935], [-3.579, -9.845, 11.034], [-3.591, -3.788, 11.056], [-3.585, -15.906, 11.04], [-2.163, -11.39, 11.252], [-2.166, -5.315, 11.251], [-2.161, -17.441, 11.225], [-2.136, -8.32, 11.283], [-2.139, -2.285, 11.276], [-2.125, -14.404, 11.285], [-7.026, -9.818, 12.356], [-6.995, -3.774, 12.386], [-7.008, -15.892, 12.384], [-6.953, -6.762, 12.473], [-6.96, -0.724, 12.408], [-6.955, -12.854, 12.467], [-2.008, -6.774, 12.764], [-2.011, -0.727, 12.724], [-2.002, -12.881, 12.767], [-5.534, -8.326, 12.642], [-5.535, -2.272, 12.674], [-5.536, -14.399, 12.679], [-4.099, -6.76, 12.979], [-4.098, -0.7, 12.902], [-4.092, -12.843, 12.925], [-4.018, -9.765, 13.088], [-4.031, -3.697, 13.149], [-4.022, -15.827, 13.1], [-1.804, -8.449, 14.064], [-1.834, -2.393, 14.019], [-1.832, -14.524, 14.092], [-1.915, -11.305, 14.142], [-1.915, -5.239, 14.194], [-1.918, -17.381, 14.121], [-0.451, -9.935, 14.663], [-0.39, -3.831, 14.594], [-0.389, -16.002, 14.588], [-3.912, -11.397, 14.491], [-3.902, -5.334, 14.597], [-3.9, -17.512, 14.5], [-5.928, -11.341, 14.458], [-5.924, -5.319, 14.546], [-5.907, -17.524, 14.494], [-6.098, -8.433, 14.572], [-6.153, -2.162, 14.6], [-6.063, -14.475, 14.643], [-10.899, -21.155, 16.235], [-10.88, -16.671, 16.514], [-10.934, -12.169, 16.513], [-10.841, -25.585, 16.048], [-7.494, -21.561, 16.802], [-7.43, -16.474, 16.784], [-7.497, -12.392, 16.594], [-7.609, -25.308, 16.563], [-9.49, -23.418, 17.087], [-8.75, -19.037, 16.495], [-9.37, -14.398, 16.932], [-9.179, -9.755, 16.771], [-12.518, -23.513, 17.248], [-12.769, -18.942, 16.976], [-12.499, -14.393, 17.25], [-12.667, -9.82, 16.99], [-10.911, -23.505, 19.309], [-10.826, -18.939, 18.96], [-10.835, -14.363, 19.248], [-10.89, -9.853, 19.073], [-7.479, -23.515, 19.164], [-7.479, -18.964, 19.095], [-7.474, -14.378, 19.134], [-7.474, -9.809, 19.061], [-9.269, -21.21, 18.958], [-9.205, -16.68, 18.98], [-9.172, -12.063, 18.909], [-9.274, -25.776, 18.876], [-12.591, -21.164, 18.976], [-12.616, -16.728, 19.029], [-12.692, -12.06, 18.988], [-12.654, -25.814, 18.951], [-10.929, -21.218, 21.312], [-10.929, -16.669, 21.312], [-10.929, -12.121, 21.312], [-10.929, -25.766, 21.312], [-7.423, -21.218, 21.312], [-7.423, -16.669, 21.312], [-7.423, -12.121, 21.312], [-7.423, -25.766, 21.312], [-9.176, -23.492, 21.312], [-9.176, -18.944, 21.312], [-9.176, -14.395, 21.312], [-9.176, -9.847, 21.312], [-12.682, -23.492, 21.312], [-12.682, -18.944, 21.312], [-12.682, -14.395, 21.312], [-12.682, -9.847, 21.312], [-10.929, -23.492, 23.637], [-10.929, -18.944, 23.637], [-10.929, -14.395, 23.637], [-10.929, -9.847, 23.637], [-7.423, -23.492, 23.637], [-7.423, -18.944, 23.637], [-7.423, -14.395, 23.637], [-7.423, -9.847, 23.637], [-9.176, -21.218, 23.637], [-9.176, -16.669, 23.637], [-9.176, -12.121, 23.637], [-9.176, -25.766, 23.637], [-12.682, -21.218, 23.637], [-12.682, -16.669, 23.637], [-12.682, -12.121, 23.637], [-12.682, -25.766, 23.637]]}, "work_of_adhesion_is_capped": "The calculated work to part is larger than the metal's own work of cohesion, so the work of adhesion is the latter. The work to part is the interface's, and a margin of under about 0.1 J/m² doesn't settle which would break first.", "run_times": ["search of a film's placings with PET-MAD (172 atoms): 151 s on 16 vCPUs (AMD EPYC).", "r²SCAN+rVV10 relaxation of a slab, 5 runs (64 to 172 atoms): 82 to 2,086 s each on 16 vCPUs (AMD EPYC, Intel Xeon)."]}